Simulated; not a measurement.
{"formula": "Zr0.5Y0.5IrSi", "space_group": "Pnma", "property": "random alloy", "of": {"alloy": "Zr1-xYxIrSi", "x": 0.5}, "method": {"name": "r²SCAN on a special quasirandom cell of 60 atoms, at 0 K and without the entropy of mixing", "program": "The DFT code, and icet 4.0 for the arrangement", "known_error": "We have no test on such alloys, and in our tests on eight alloys of two metals, the mixing energy missed the measured or fitted one by 17 meV per atom on average, and by 48 in Cu–Au."}, "structure": {"cell": {"a": 6.687, "b": 4.082, "c": 7.442}, "sites": [[{"Zr": 0.5, "Y": 0.5}, "4c", 0.0105, 0.25, 0.1854], ["Ir", "4c", 0.1549, 0.25, 0.5681], ["Si", "4c", 0.2894, 0.25, 0.8868]], "relaxed_in": "r²SCAN", "starting_structure": "one between the relaxed ZrIrSi and YIrSi, both begun in the structure of ZrIrSi, which is a calculated one from the Materials Project"}, "values": {"mixing_energy_meV_per_atom": 25.5, "interaction_parameter_eV_per_shared_site": 0.306, "formation_energy_eV_per_atom": -1.146, "density_g_per_cm3": 10.15, "volume_Å3_per_atom": 16.93, "volume_above_vegards_law_percent": -0.2}, "ground_state": {"method": "r²SCAN", "program": "dft", "energy_above_hull_meV_per_atom": 26}, "notes_on_the_results": {"notes": ["The mixing energy takes the end members on the cell's own k-points, and would be 25.4 meV per atom with them on their usual meshes. In our tests on small cells of metals, the k-points left errors of up to 4 meV per atom in the mixing energy.", "Neither end member was found to have moments, and the cell was calculated without spin. Another cell, which was started with parallel spins on Zr, gave a mixing energy of 25.5 meV per atom, at x = 0.5.", "The structure is the supercell's average, in ZrIrSi's symmetry, and the atoms lie up to 0.08 Å from its sites. A learned potential took the relaxation's first steps, and DFT finished it.", "The formation energy is relative to ω-Zr (lower in r²SCAN than its usual form), hcp Y (ferromagnetic in r²SCAN, unlike the real metal; the moments lower that metal by about 40 meV per Y atom), fcc Ir and diamond Si."]}, "run_times": {"this_property": ["The learned potential PET-MAD, first guess at the structure, which DFT may not use, 2 runs (12 atoms): 14 s each on 4 vCPUs (AMD EPYC).", "r²SCAN single point, 9 runs (12 atoms): from 10 s (168 k-points, light settings) to 35 s (168 k-points, spin-polarised, light settings) on 4 vCPUs (AMD EPYC), summing to 3.0 min.", "r²SCAN single point, 3 runs (spin-polarised, light settings): from 9 s (12 atoms, 168 k-points) to 22 s (24 atoms, 96 k-points) on 16 vCPUs (AMD EPYC), summing to 50 s.", "r²SCAN relaxation, 2 runs (12 atoms): 11 s (224 k-points, 6 steps) and 16 s (450 k-points, 5 steps) on 16 vCPUs (AMD EPYC).", "r²SCAN single point with band energies (12 atoms, 224 k-points, bands at 226 k-points): 11 s on 16 vCPUs (AMD EPYC).", "r²SCAN single point with density of states (12 atoms, 108 k-points, 864-point k-mesh for the density of states): 9 s on 16 vCPUs (AMD EPYC).", "r²SCAN+SOC single point with density of states (12 atoms, 108 k-points, 864-point k-mesh for the density of states): 29 s on 16 vCPUs (AMD EPYC).", "r²SCAN single point, 5 runs (12 atoms): from 12 s (160 k-points, light settings) to 25 s (400 k-points) on 4 vCPUs (AMD EPYC), summing to 92 s.", "r²SCAN single point, 4 runs: from 36 s (12 atoms, 600 k-points) to 4.0 min (60 atoms, 120 k-points) on 16 vCPUs (AMD EPYC), summing to 8.8 min.", "r²SCAN relaxation, 4 runs (6 steps): from 11 s (12 atoms, 200 k-points) to 9.7 min (60 atoms, 48 k-points, spin-polarised) on 16 vCPUs (AMD EPYC), summing to 21 min.", "r²SCAN single point with band energies (12 atoms, 224 k-points, bands at 198 k-points): 11 s on 16 vCPUs (AMD EPYC).", "The learned potential PET-OMat, relaxations of the shaken end members, with the choice of their supercell (60 atoms): 27 s on 4 vCPUs (AMD EPYC).", "icet and the learned potential PET-OMat, search for a special quasirandom structure, and its relaxation to start DFT from (60 atoms): 30 s on 4 vCPUs (AMD EPYC).", "Together these used 9.0 vCPU-hours.", "Of these, the runs added for a random alloy's supercell (methods run: a learned potential, r²SCAN) used 8.8 vCPU-hours.", "A calculation may also rest on runs that weren't added for it.", "Its runs, timed or not, include those on its pure end members."]}}